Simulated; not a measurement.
{"formula": "ZnGa4Al5", "space_group": "Pmmm", "property": "orbital make-up of the electronic states", "method": {"name": "r²SCAN, with Löwdin's projections of the states", "program": "our DFT code", "known_error": "In our tests on 61 crystals, our DFT code and VASP agreed within 0.05 eV on a centre and 1 point on a share nine times in ten, but another choice of orbitals often changes a share by 10 to 60% of itself, and typically moves a centre by 0.1 eV, or by 0.3 for an early metal's d and 0.7 for a metal's p."}, "notes": ["Our DFT code projects the states on free atoms' orbitals, made orthogonal by Löwdin's method, and our own script averages over energy, so counts and shares are approximate.", "A shell's centre is the mean energy of the middle 80% of its filled states, over all its element's atoms, and its marks are the means around their 10% and 90% points. Its count includes its share of the bonds, so a formally empty shell has one too.", "In our tests against measurement (in arXiv:1505.05245 and arXiv:2007.11150), r²SCAN put the d states of Zn and Cd 1.6 to 3.2 eV too high.", "Energies are from the Fermi level, and states are counted down to −17 eV. A shell may have gaps between its marks, so its centre is a mean and needn't be a level. Weight in a distant band can pull a mark far out, and the centre too.", "Densities of states are of both spins, and are converged to about 5%, except beside narrow peaks and in dips. Those at the Fermi level are averaged over about 0.1 eV, so beside a steep edge they take in its tail.", "The rest of the states lies in shells that aren't named, such as most elements' outer s, or in no orbital, as between the atoms. Most metals' empty p shells aren't projected on, so their neighbours' counts and shares take in part of that weight."], "values": {"filled_shells": {"Zn 3d": {"electrons_per_atom": 9.9, "centre_eV": -7.98, "lower_mark_eV": -8.4, "upper_mark_eV": -7.5}, "Ga 4s": {"electrons_per_atom": 1.2, "centre_eV": -5.67, "lower_mark_eV": -10.6, "upper_mark_eV": -1.0}, "Ga 4p": {"electrons_per_atom": 2.0, "centre_eV": -4.58, "lower_mark_eV": -9.5, "upper_mark_eV": -0.9}, "Al 3p": {"electrons_per_atom": 2.0, "centre_eV": -4.76, "lower_mark_eV": -9.6, "upper_mark_eV": -0.9}}, "states_at_the_fermi_level_per_eV_per_atom": 0.37, "mean_states_per_eV_per_atom_in_ranges_from_the_fermi_level": {"−1.5 to 0 eV": 0.33, "−0.3 to 0 eV": 0.36, "0 to 0.3 eV": 0.37, "0 to 1.5 eV": 0.37}, "shares_at_the_fermi_level_percent": {"Al 3p": 33, "Ga 4p": 26, "Ga 4s": 14, "the rest": 27}, "states_at_the_fermi_level_per_eV_per_atom_of_its_element": {"Zn 3d": 0.015, "Ga 4s": 0.13, "Ga 4p": 0.24, "Al 3p": 0.24}}, "structure": {"cell": {"a": 2.844, "b": 2.88, "c": 19.866}, "sites": [["Zn", "1a", 0, 0, 0], ["Ga", "2q", 0, 0, 0.1971], ["Ga", "2q", 0, 0, 0.3993], ["Al", "1h", 0.5, 0.5, 0.5], ["Al", "2t", 0.5, 0.5, 0.095], ["Al", "2t", 0.5, 0.5, 0.2981]], "relaxed_in": "r²SCAN", "starting_structure": "a calculated one from the Alexandria database"}, "ground_state": {"method": "r²SCAN", "program": "our DFT code", "energy_above_hull_meV_per_atom": 89, "magnetic_order": "none"}, "notes_on_the_results": {"notes": ["Within 1.5 eV of the Fermi level the density of states, per eV and atom and averaged over about 0.1 eV, is highest (0.39) at +1.05 eV. Within 1.5 eV of the Fermi level it is lowest (0.30) at −1.30 eV.", "The remaining notes are on the crystal's structure and ground state.", "The crystal's structure is within 0.1 Å of space group P4/mmm.", "The crystal's relaxation began in space group P-1 with 10 atoms in the primitive cell, and ended within 0.03 Å of the higher symmetry of space group Pmmm."]}, "run_times": {"this_property": ["Our DFT code, r²SCAN single point with density of states (10 atoms, 432 k-points, 2,116-point k-mesh for the density of states): 48 s on 16 vCPUs (AMD EPYC)."]}}